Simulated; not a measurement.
{"formula": "Si3N4", "space_group": "Fd-3m", "property": "point defect", "of": {"defect": "Al on Si's site", "site": ["Si", "8a", 0.125, 0.125, 0.125]}, "method": {"name": "HSE06 supercell at one k-point, with the atoms held where r²SCAN left them after a search in PBEsol, and corrected for its size", "program": "VASP 6.6.1, with our DFT code for the band gap and the permittivities, and pydefect 0.10.1 for the correction", "known_error": "Only two deep acceptors' levels were checked, which were 0.06 and 0.13 eV deeper than measured; it binds localised holes less deeply than our study in r²SCAN, by up to 2 eV in the widest gaps."}, "notes": ["Only the nearest neighbours are listed, so longer bonds may be left out.", "The remaining notes are on the crystal's structure and ground state.", "The gap in r²SCAN is typically 20 to 30% too narrow, by our tests."], "caution": "Some of these results are doubtful; see the notes after them.", "structure": {"origin_choice": 2, "cell": {"a": 7.73}, "sites": [["Si", "8a", 0.125, 0.125, 0.125], ["Si", "16d", 0.5, 0.5, 0.5], ["N", "32e", 0.2574, 0.2574, 0.2574]], "relaxed_in": "r²SCAN", "starting_structure": "a calculated one from the Open Quantum Materials Database"}, "values": {"host_band_gap_eV": 4.75, "stable_charges": [0, -1], "transition_levels": [{"charges": "0/-1", "above_valence_band_eV": null, "below_conduction_band_eV": null}]}, "ground_state": {"method": "r²SCAN", "program": "our DFT code", "energy_above_hull_meV_per_atom": 161, "magnetic_order": "none"}, "notes_on_the_results": {"notes": ["Charges from +1 to −1 were calculated, in a supercell of 84 atoms whose images lie 9.5 Å apart. There, at one mean-value k-point, away from Γ, VASP relaxed ten defect structures with PBEsol, and then, with r²SCAN, the best at each charge that the defect held. A relaxation stops, often at its first step in the second functional, once it is predicted to gain under 4 meV more in the first or 8 meV in the second, and that gain is counted. One that runs out of steps may have up to 50 meV left. The size correction (after Kumagai and Oba) uses a static permittivity of 12.0. Of two sites it is on the one that is lowest at a charge of −1, by 0.03 eV in PBEsol. Its other charges were started only there, and on another site its levels may differ.", "VASP then ran HSE06 on four of the defect's structures and on the perfect cell, with the atoms held. Those are the states that were stable in r²SCAN or might become so, and the hybrid hasn't tested any other charge. The valence-band top is the perfect cell's highest level, moved by r²SCAN's step from its k-point to the true top, and the gap of 4.8 eV is HSE06's by our DFT code.", "A carrier is widely spread in the hybrid. In so small a cell its exchange with itself and the size correction then make its level too deep, so that isn't settled. In our tests such acceptors came out 0.15 to 0.35 eV deeper than measured.", "As the Fermi level rises through the gap, the defect's charge goes from 0 to −1. (0/−1) isn't settled, and came out 0.41 eV above the valence-band top and 4.34 eV below the conduction-band bottom. No positive state was found to be stable in the gap (though the crossing (+1/0) lies only 0.10 eV inside the valence band).", "Counting from the valence-band top, the study from r²SCAN's energies, in the same gap, has (+1/0) unsettled at 0.02 eV; (0/−1) at 0.40 eV. That study's energy at a charge of 0 isn't plain r²SCAN's, whose self-interaction tends to spread a carrier. The trapped hole's energy is taken from its orbital, as calculated in the same structure without that carrier.", "At a charge of −1, it has 4 N at 1.86 Å, where Si had 4 N at 1.77 Å. At a charge of 0, with one unpaired electron, it has 4 N at 1.86 Å, where Si had 4 N at 1.77 Å.", "At a charge of 0 a carrier has a wide orbital, which in so small a cell gains up to 0.19 eV too much by exchange with itself, so it may be bound that much less. With self-interaction taken out, the study in r²SCAN traps a hole 0.40 eV from the valence-band top, at a charge of 0. Methods can differ by half an eV or more on such a carrier, even on one structure.", "HSE06 often makes so wide a gap too narrow, by a few tenths of an eV or, in the widest, by over 2 eV, so levels may lie further from one edge or both than is given, and one just inside the true gap may be missed.", "The remaining notes are on the crystal's structure and ground state.", "The crystal lies 161 meV per atom above another structure of this formula, a measured one (COD 2102550) in space group P6_3/m."]}, "run_times": {"this_property": ["Our DFT code, r²SCAN single point (14 atoms, 5×5×5 k-mesh): 6 s on 4 vCPUs (AMD EPYC).", "Our DFT code, HSE06 single point with band energies (14 atoms, 4×4×4 k-mesh, bands at 1 k-point): 15 s on 16 vCPUs (AMD EPYC).", "Our DFT code, r²SCAN single point with band energies (14 atoms, 6×6×6 k-mesh, bands at 4 k-points): 5 s on 4 vCPUs (AMD EPYC).", "Our DFT code, r²SCAN DFPT Γ-point phonons, permittivity and Born charges with their ground state (14 atoms, 5×5×5 k-mesh, further k-points of its own for the field's response): 12 s on 16 vCPUs (AMD EPYC).", "pydefect, finite-size charge corrections, 14 runs: 2 to 3 s each on 4 vCPUs, summing to 31 s.", "Its runs, timed or not, include those on the perfect crystal, and the semilocal search for the defect's structures."]}}